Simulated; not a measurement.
{"subject": "A step of wet etching: the Si–H bond of Si(OH)₃–H, attacked in water by HF₂⁻, with 3 further water molecules", "context": "The molecule can be a dissolved product of etching. The etchant is met in buffered and dilute HF. Clusters and etchants are crossed systematically, so this needn't be a workable etch, and one step's rate isn't a film's etch rate.", "cluster_smiles": "O[Si:1](O)(O)[H:2]", "etchant_smiles": "[F-:3].F", "numbered_atoms": "1 is the centre, 2 leaves it, and 3 or an atom like it attacks. Protons on N, O, S and halogens are free to move, so the names are of the starting forms.", "total_charge": -1, "method": {"search": "A learned potential (OrbMol-v2), with a correction for the solvent that we fitted to DFT, searched at random for the complexes, intermediates and saddles, with protons passing directly or by way of the other molecules. It kept only paths on which the named etchant breaks the named bond, though a water may bind the centre too, and which leave the cluster's other bonds whole. So an attack by another of the molecules, on another bond or on a capping group may be faster. Most of that search ran on a quicker network that we taught to copy the potential, which then refined the lowest. All structures are closed shells, so no path by way of radicals, or of the solid's own electrons and holes, was searched.", "structures_and_vibrations": "B3LYP-D4 in PySCF, in a C-PCM continuum of water with SMD's radii (but at least 2 Å for metals), then converged the lowest candidates, followed each saddle downhill to both its ends by relaxations in short steps, and gave the vibrations, by differences of its forces. Its basis is def2-SVP on H to F, and def2-TZVP on heavier atoms without the main groups' f functions, with diffuse functions on N, chalcogens and halogens. Every structure, vibration and energy here is from DFT or beyond. ", "energies": "Final energies are single points by PySCF, in the def2-TZVPD basis with density fitting, in SMD's continuum of water at 25 °C, with SMD18's radii for Br and I and at least 2 Å for each metal. Elements past Kr have def2's scalar-relativistic core potentials, and there is no other relativity, no spin–orbit coupling and no counterpoise correction. The second continuum is C-PCM, with 1.2 times the van der Waals radii (1.32 Å for H, and at least 2.4 Å for metals) and no surface tensions. The values in a vacuum are on the same structures. There most ions with two or more negative charges don't bind their last electrons, which only the basis holds in. CCSD(T) is a composite estimate of its basis limit in a vacuum, with ωB97M-V's solvation energy added: Hartree–Fock in quadruple zeta, MP2's correlation extrapolated from triple and quadruple zeta (both by PySCF), and Psi4's DLPNO-CCSD(T) less its local MP2 in triple zeta, with its normal cut-offs, but for a tight one on pairs and looser ones on triples. The bases are jun-cc-pV(n+d)Z for H, B to F and Al to Cl, cc-pwCVnZ for the d block, and aug-cc-pwCVnZ less its highest diffuse shell for the heavier p block, with core potentials from Cu on. The d block's outer cores and the heavier p block's d shells are correlated, and other cores are frozen. On 14 small reactions of ours, the local approximation was 0.014 eV (0.6% of their mean size) from canonical CCSD(T) on average, and at most 0.04 eV (3%), and bound every complex a little too weakly.", "charges_and_bond_orders": "Charges, Wiberg's bond orders (both in intrinsic atomic orbitals) and frontier levels are ωB97M-V's in SMD. Atoms are numbered by their lines in that point's own structure, and angles are in degrees.", "free_energies": "A free energy adds to each method's energy the zero-point and thermal terms of a rigid rotor and harmonic oscillator, with Grimme's free-rotor entropy for soft modes, at 1 mol/L. Each state is the lowest arrangement that was found for it, with no symmetry number or entropy of conformers, so values are for one bond. Changes of conformer and of hydrogen bonds, the moves of protons away from an intermediate's centre or within the reactants' and products' complexes, and a metal's uptake of water are all taken to be fast.", "barriers_and_rates": "The barrier is the largest rise in free energy along the path, from the separate reactants, their complex, or any intermediate that is reached before that rise's top. B3LYP-D4, with estimated thermal terms, judges which minima off the path are so reached. But where such a minimum seemed deep enough to raise the barrier, and its way in lay within about 30 kJ/mol of that top, ωB97M-V at 25 °C settles it for all methods. Every method's barrier is along the path that is lowest by ωB97M-V, which needn't be its own lowest. Rates are Eyring's, with no tunnelling or recrossing. The continuum is that of pure water at 25 °C at every temperature, which is a rough stand-in for a hot or concentrated bath, and its own entropy is counted in the energy. Bringing molecules together costs a gas's entropy here, so a barrier from the separate reactants probably grows too fast with temperature, by roughly 15 kJ/mol in 100 K, and these rates give no reliable activation energy."}, "known_errors": "These calculations missed their check against measurements, in every method. On 31 measured rates of molecules in water, ωB97M-V's barriers are 13 kJ/mol (17%) off on average, which is over a hundredfold in rate. It orders 49 of 53 clearly different pairs of molecules' rates rightly, but its differences are about as far off as the measured ones are large. Against 19 etch rates of Si, Ge and their compounds, each taken as one site's barrier, it's 27 kJ/mol (30%) off, and orders only 16 of 21 clear pairs rightly, so it doesn't predict selectivities. Its 22 activation energies are 30 kJ/mol (51%) too low on average. No molecule tested an oxidation, fluoride's attack on Si, or any bond of Si or Ge but Si–O, and nothing tested HfO₂, ZrO₂, a low-k film or any III–V compound but AlN. For Si–Si and Si–H bonds, ωB97M-V's barriers are 4 kJ/mol (5%) off on average against five etch rates of silicon, in baths with no oxidant. In our own tests, three new searches in place of the one, with an earlier and less thorough way of following them up, moved 102 barriers by 4 kJ/mol (6%) on average, 13 of them by over 10, and by at most 26. Converging and vibrating the structures again in a triple-zeta basis on every atom moved 21 smaller cases' barriers by 1.2 kJ/mol (1.4%) on average, and by at most 4. The forces leave out the grid's response. Adding it, on a finer grid, moved 34 structures' free energies by 0.3 kJ/mol on average (0.4% of a typical barrier), and by at most 3.", "separate_reactants": {"about": "The zero of every level is the cluster alone at 1 mol/L, and the etchant together with its waters at 1 mol/L, each in the continuum. The etchant's waters are arranged as in a further search, for forms with fewer hydrogen bonds, whose softer vibrations lower the free energy. ", "cluster": {"centre": "Si2", "centre's_charge": 1.71, "centre's_neighbours": [{"atoms": "Si2–H6", "group": "H, which leaves", "length_ang": 1.467, "bond_order": 0.85, "charge": -0.22}, {"atoms": "Si2–O1", "group": "OH", "length_ang": 1.639, "bond_order": 0.76, "charge": -0.92, "hydrogen_bonds_accepted": 0, "angle_from_the_leaving_atom": 106}, {"atoms": "Si2–O3", "group": "OH", "length_ang": 1.643, "bond_order": 0.76, "charge": -0.92, "hydrogen_bonds_accepted": 0, "angle_from_the_leaving_atom": 105}, {"atoms": "Si2–O4", "group": "OH", "length_ang": 1.646, "bond_order": 0.74, "charge": -0.92, "hydrogen_bonds_accepted": 0, "angle_from_the_leaving_atom": 114}], "highest_filled_eV": -11.606, "lowest_empty_eV": 0.813}, "etchant_with_its_waters": {"molecules": "HF₂⁻ + 3 H₂O", "highest_filled_eV": -11.33, "imaginary_modes_counted_as_real_per_cm": ["52i"]}}, "mechanism": "associative: the centre takes a new group, and the bond breaks afterwards", "lowest_path_found": [{"point": "the reactants' complex", "molecules": "SiH₄O₃ + HF₂⁻ + 3 H₂O", "free_energy_at_25_C_kJ_per_mol": {"ωB97M-V": 14.8, "PBE0-D3(BJ)": 7.9, "r²SCAN-D4": 2.8, "LC-ωPBE-D3(BJ)": 19.6, "CCSD(T)": 19.7, "ωB97M-V in C-PCM": 7.9}, "energy_without_thermal_terms_by_ωB97M-V_kJ_per_mol": -60.2, "centre": "Si2", "centre's_charge": 1.66, "centre's_neighbours": [{"atoms": "Si2–H5", "group": "H, which leaves", "length_ang": 1.47, "bond_order": 0.86, "charge": -0.22}, {"atoms": "Si2–O1", "group": "OH", "length_ang": 1.644, "bond_order": 0.76, "charge": -0.95, "hydrogen_bonds_accepted": 0, "angle_from_the_leaving_atom": 106}, {"atoms": "Si2–O3", "group": "OH", "length_ang": 1.641, "bond_order": 0.77, "charge": -0.95, "hydrogen_bonds_accepted": 0, "angle_from_the_leaving_atom": 107}, {"atoms": "Si2–O4", "group": "OH", "length_ang": 1.638, "bond_order": 0.78, "charge": -0.95, "hydrogen_bonds_accepted": 0, "angle_from_the_leaving_atom": 108}]}, {"point": "saddle 1", "what": "Between the two ends of its descents, Si2–F7 forms and H15 moves from O8 to F6.", "unstable_mode_per_cm": "126i", "that_mode_mostly_changes": ["Si2–F7"], "free_energy_at_25_C_kJ_per_mol": {"ωB97M-V": 51.7, "PBE0-D3(BJ)": 51.6, "r²SCAN-D4": 41.7, "LC-ωPBE-D3(BJ)": 59.0, "CCSD(T)": 59.7, "ωB97M-V in C-PCM": 49.5}, "energy_without_thermal_terms_by_ωB97M-V_kJ_per_mol": -23.6, "centre": "Si2", "centre's_charge": 1.67, "centre's_neighbours": [{"atoms": "Si2–H5", "group": "H, which leaves", "length_ang": 1.469, "bond_order": 0.82, "charge": -0.25}, {"atoms": "Si2–O1", "group": "OH", "length_ang": 1.666, "bond_order": 0.71, "charge": -0.93, "hydrogen_bonds_accepted": 0, "angle_from_the_leaving_atom": 119}, {"atoms": "Si2–O3", "group": "OH", "length_ang": 1.689, "bond_order": 0.67, "charge": -0.95, "hydrogen_bonds_accepted": 0, "angle_from_the_leaving_atom": 97}, {"atoms": "Si2–O4", "group": "OH", "length_ang": 1.656, "bond_order": 0.73, "charge": -0.93, "hydrogen_bonds_accepted": 0, "angle_from_the_leaving_atom": 118}, {"atoms": "Si2–F7", "group": "F", "length_ang": 2.189, "bond_order": 0.22, "charge": -0.66, "hydrogen_bonds_accepted": 2, "angle_from_the_leaving_atom": 78}], "other_changing_bonds": [{"atoms": "F6–H15", "length_ang": 1.05, "bond_order": 0.51}, {"atoms": "O8–H15", "length_ang": 1.335, "bond_order": 0.32}]}, {"point": "intermediate 1", "what": "an adduct", "molecules": "SiH₄O₃F⁻ + HF + 3 H₂O", "free_energy_at_25_C_kJ_per_mol": {"ωB97M-V": 33.8, "PBE0-D3(BJ)": 32.2, "r²SCAN-D4": 25.9, "LC-ωPBE-D3(BJ)": 39.3, "CCSD(T)": 36.8, "ωB97M-V in C-PCM": 22.7}, "energy_without_thermal_terms_by_ωB97M-V_kJ_per_mol": -45.3, "centre": "Si2", "centre's_charge": 1.68, "centre's_neighbours": [{"atoms": "Si2–H5", "group": "H, which leaves", "length_ang": 1.482, "bond_order": 0.81, "charge": -0.26}, {"atoms": "Si2–O1", "group": "OH", "length_ang": 1.694, "bond_order": 0.67, "charge": -0.88, "hydrogen_bonds_accepted": 1, "angle_from_the_leaving_atom": 122}, {"atoms": "Si2–O3", "group": "OH", "length_ang": 1.77, "bond_order": 0.54, "charge": -0.85, "hydrogen_bonds_accepted": 1, "angle_from_the_leaving_atom": 89}, {"atoms": "Si2–O4", "group": "OH", "length_ang": 1.695, "bond_order": 0.67, "charge": -0.89, "hydrogen_bonds_accepted": 1, "angle_from_the_leaving_atom": 121}, {"atoms": "Si2–F7", "group": "F", "length_ang": 1.761, "bond_order": 0.46, "charge": -0.68, "hydrogen_bonds_accepted": 0, "angle_from_the_leaving_atom": 89}]}, {"point": "saddle 2", "what": "Between the two ends of its descents, Si2–H5 breaks and H14 moves from F6 to H5.", "unstable_mode_per_cm": "592i", "that_mode_mostly_changes": ["Si2–H5", "F6–H14", "H5–H14"], "free_energy_at_25_C_kJ_per_mol": {"ωB97M-V": 65.9, "PBE0-D3(BJ)": 60.8, "r²SCAN-D4": 43.4, "LC-ωPBE-D3(BJ)": 73.7, "CCSD(T)": 73.6, "ωB97M-V in C-PCM": 61.8}, "energy_without_thermal_terms_by_ωB97M-V_kJ_per_mol": -7.4, "centre": "Si2", "centre's_charge": 1.83, "centre's_neighbours": [{"atoms": "Si2–H5", "group": "H, which leaves", "length_ang": 1.777, "bond_order": 0.35, "charge": -0.3}, {"atoms": "Si2–O1", "group": "OH", "length_ang": 1.676, "bond_order": 0.68, "charge": -0.9, "hydrogen_bonds_accepted": 1, "angle_from_the_leaving_atom": 90}, {"atoms": "Si2–O3", "group": "OH", "length_ang": 1.667, "bond_order": 0.71, "charge": -0.92, "hydrogen_bonds_accepted": 0, "angle_from_the_leaving_atom": 85}, {"atoms": "Si2–O4", "group": "OH", "length_ang": 1.65, "bond_order": 0.74, "charge": -0.94, "hydrogen_bonds_accepted": 0, "angle_from_the_leaving_atom": 87}, {"atoms": "Si2–F7", "group": "F", "length_ang": 1.669, "bond_order": 0.52, "charge": -0.64, "hydrogen_bonds_accepted": 0, "angle_from_the_leaving_atom": 177}], "other_changing_bonds": [{"atoms": "H5–H14", "length_ang": 1.011, "bond_order": 0.4}, {"atoms": "F6–H14", "length_ang": 1.139, "bond_order": 0.41}]}, {"point": "the products' complex", "molecules": "SiH₃O₃F + F⁻ + H₂ + 3 H₂O", "free_energy_at_25_C_kJ_per_mol": {"ωB97M-V": -79.0, "PBE0-D3(BJ)": -76.9, "r²SCAN-D4": -94.4, "LC-ωPBE-D3(BJ)": -70.2, "CCSD(T)": -78.3, "ωB97M-V in C-PCM": -88.4}, "energy_without_thermal_terms_by_ωB97M-V_kJ_per_mol": -133.5, "centre": "Si2", "centre's_charge": 1.99, "centre's_neighbours": [{"atoms": "Si2–H5", "group": "H₂, which leaves", "length_ang": 4.516, "bond_order": 0, "charge": 0.0}, {"atoms": "Si2–O1", "group": "OH", "length_ang": 1.623, "bond_order": 0.78, "charge": -0.95, "hydrogen_bonds_accepted": 0}, {"atoms": "Si2–O3", "group": "OH", "length_ang": 1.627, "bond_order": 0.77, "charge": -0.95, "hydrogen_bonds_accepted": 0}, {"atoms": "Si2–O4", "group": "OH", "length_ang": 1.619, "bond_order": 0.79, "charge": -0.97, "hydrogen_bonds_accepted": 0}, {"atoms": "Si2–F7", "group": "F", "length_ang": 1.615, "bond_order": 0.61, "charge": -0.6, "hydrogen_bonds_accepted": 0}], "imaginary_modes_counted_as_real_per_cm": ["17i"]}], "barrier": {"at_25_C_kJ_per_mol": {"ωB97M-V": 65.9, "PBE0-D3(BJ)": 60.8, "r²SCAN-D4": 43.4, "LC-ωPBE-D3(BJ)": 73.7, "CCSD(T)": 73.6, "ωB97M-V in C-PCM": 61.8}, "range_over_the_methods_kJ_per_mol": 30.3, "that_range_as_percent_of_ωB97M-V's_barrier": 46, "by_ωB97M-V_it_runs": "from the separate reactants to saddle 2", "its_parts_by_ωB97M-V_kJ_per_mol": {"energy_in_a_vacuum": -62.2, "the_continuum": 54.8, "zero_point_energy": 10.6, "thermal_enthalpy": -7.9, "minus_T_times_entropy": 70.7}, "the_same_rise_by_the_structures'_B3LYP-D4_kJ_per_mol": 82.9}, "rates": [{"celsius": 25, "barrier_by_ωB97M-V_kJ_per_mol": 65.9, "log10_of_the_rate_per_second_with_1_mol_per_L_of_etchant": {"ωB97M-V": 1.2, "PBE0-D3(BJ)": 2.1, "r²SCAN-D4": 5.2, "LC-ωPBE-D3(BJ)": -0.1, "CCSD(T)": -0.1, "ωB97M-V in C-PCM": 2.0}, "log10_of_the_dilute_rate_constant_from_the_separate_reactants_by_ωB97M-V_L_per_mol_s": 1.2}, {"celsius": 80, "barrier_by_ωB97M-V_kJ_per_mol": 78.2, "log10_of_the_rate_per_second_with_1_mol_per_L_of_etchant": {"ωB97M-V": 1.3, "PBE0-D3(BJ)": 2.1, "r²SCAN-D4": 4.6, "LC-ωPBE-D3(BJ)": 0.1, "CCSD(T)": 0.2, "ωB97M-V in C-PCM": 1.9}}], "net_reaction": {"about": "That bond's reaction with the neutral reagent, between separate molecules in the continuum with no explicit water, each at 1 mol/L but for water, which is pure. Against eight measured equilibria, ωB97M-V's net reactions are 28 kJ/mol (109%) too favourable for the four in which HF replaces a borate's OH, and 6 (47%) off on average for the rest. Against the NBS tables (Wagman et al., J. Phys. Chem. Ref. Data 11, Suppl. 2, 1982), ωB97M-V in SMD hydrates a lone HF 14 kJ/mol (43%) too weakly, and a water 4 kJ/mol (16%) too strongly, which by itself makes the side with HF too high.", "smiles": "F + O[SiH](O)O >> O[Si](O)(O)F + [H][H]", "free_energy_at_25_C_kJ_per_mol": {"ωB97M-V": -122.5, "PBE0-D3(BJ)": -114.7, "r²SCAN-D4": -131.7, "LC-ωPBE-D3(BJ)": -117.7, "CCSD(T)": -122.8, "ωB97M-V in C-PCM": -127.5}, "energy_without_thermal_terms_by_ωB97M-V_kJ_per_mol": -116.9}, "starts_in_the_search": 8866, "series": ["Si–H, with OH or SiH₃ on the centre, in which what changes is the number of SiH₃ groups on the centre", "Si–H, with OH or GeH₃ on the centre, in which what changes is the number of GeH₃ groups on the centre", "Si–H, with H or OH on the centre, in which what changes is the number of OH groups on the centre", "Si–H, with OH or F on the centre, in which what changes is the number of F groups on the centre", "Si(OH)₃–H with each etchant"], "structures_ang": {"the separate cluster": ["O 0.189 -1.413 -0.868", "Si 0.120 0.157 -0.403", "O 1.232 0.567 0.734", "O -1.411 0.406 0.147", "H -0.138 -2.109 -0.278", "H 0.459 0.957 -1.584", "H 1.162 0.207 1.633", "H -1.613 1.229 0.619"], "the reactants' complex": ["O 2.044 -1.765 -1.032", "Si 1.717 -1.510 0.559", "O 0.159 -1.876 0.926", "O 2.112 0.013 1.016", "H 2.563 -2.447 1.311", "F -0.543 1.180 -1.847", "F 1.190 0.030 -2.820", "O -1.847 -0.494 -0.271", "O 0.386 2.003 0.570", "O -1.849 1.095 1.984", "H 1.742 -1.109 -1.705", "H -0.583 -1.406 0.467", "H 1.471 0.765 0.858", "H 0.375 0.578 -2.378", "H -1.436 0.108 -0.943", "H -2.554 -0.975 -0.727", "H 0.063 1.800 -0.338", "H -0.385 1.792 1.145", "H -2.593 1.715 2.008", "H -2.033 0.502 1.219"], "saddle 1": ["O -1.062 2.395 1.628", "Si -1.709 0.899 1.285", "O -3.021 0.916 2.350", "O -0.888 -0.405 1.892", "H -2.488 0.724 0.052", "F 1.782 -1.350 1.547", "F -0.151 0.961 -0.252", "O 2.264 0.107 -0.275", "O -0.644 -0.574 -2.328", "O 1.981 -1.314 -2.586", "H -0.289 2.586 1.076", "H -2.807 0.985 3.292", "H 0.011 -0.613 1.581", "H 1.362 0.545 -0.297", "H 2.055 -0.738 0.738", "H 2.289 -0.431 -1.109", "H -0.527 0.005 -1.529", "H -1.243 -1.280 -2.042", "H 2.081 -2.270 -2.457", "H 1.003 -1.150 -2.564"], "intermediate 1": ["O -0.233 -1.353 -1.426", "Si -0.141 -1.669 0.235", "O 1.222 -0.552 0.403", "O -1.108 -0.730 1.263", "H 0.708 -2.753 0.782", "F 2.588 -0.599 2.355", "F -1.452 -2.834 0.077", "O 0.882 2.111 -0.337", "O -0.056 1.046 -2.721", "O -1.336 1.985 1.325", "H -0.936 -1.857 -1.863", "H 1.103 0.390 0.130", "H -1.993 -1.104 1.390", "H 1.981 -0.580 1.501", "H 0.543 1.876 -1.231", "H 0.079 2.212 0.224", "H -0.090 0.154 -2.293", "H 0.635 0.975 -3.396", "H -1.254 0.999 1.356", "H -1.141 2.283 2.227"], "saddle 2": ["O 0.075 1.114 -1.444", "Si 0.555 -0.482 -1.625", "O -0.023 -1.377 -2.907", "O 1.383 -1.195 -0.390", "H -0.932 -1.010 -0.807", "F -2.303 0.431 0.003", "F 1.937 -0.054 -2.458", "O 1.257 2.335 0.803", "O 0.197 -1.642 2.030", "O -0.727 0.937 2.216", "H -0.810 1.239 -1.062", "H -0.880 -1.798 -2.749", "H 0.886 -1.425 0.433", "H -1.606 -0.366 -0.417", "H 2.145 1.975 0.950", "H 0.971 1.954 -0.057", "H -0.158 -0.727 2.174", "H -0.587 -2.212 2.010", "H 0.005 1.453 1.806", "H -1.383 0.848 1.493"], "the products' complex": ["O 0.118 0.142 -2.074", "Si 0.598 -1.328 -1.584", "O -0.675 -2.317 -1.361", "O 1.629 -1.277 -0.337", "H -2.429 1.380 0.390", "F 0.504 -0.827 1.870", "F 1.411 -2.005 -2.804", "O -1.785 -1.704 1.010", "O 1.018 2.298 -0.819", "O 0.411 1.755 1.764", "H 0.494 0.953 -1.623", "H -1.189 -2.152 -0.523", "H 1.231 -1.101 0.581", "H -2.370 1.081 -0.307", "H -0.949 -1.347 1.424", "H -2.352 -0.927 0.888", "H 1.980 2.390 -0.891", "H 0.843 2.132 0.146", "H 0.455 0.759 1.851", "H 1.058 2.096 2.399"]}, "run_times": ["search by a learned potential (OrbMol-v2) plus a model of solvation, 2 runs (12 to 20 atoms): 333 to 1,208 s each on 16 vCPUs (AMD EPYC).", "convergence of saddles, with the descents to their ends, by B3LYP-D4 in C-PCM water, in PySCF, 2 runs (20 atoms): 308 to 378 s each on 8 vCPUs (AMD EPYC, Intel Xeon).", "relaxation of the lowest candidates by B3LYP-D4 in C-PCM water, in PySCF, 3 runs (20 atoms): 203 to 322 s each on 8 vCPUs (AMD EPYC, Intel Xeon).", "vibrations by B3LYP-D4 in C-PCM water, in PySCF, 5 runs (20 atoms): 328 to 400 s each on 16 vCPUs (AMD EPYC, Intel Xeon).", "search by a learned potential (OrbMol-v2) plus a model of solvation, 4 runs (2 to 8 atoms): 11 to 155 s each on 4 vCPUs (AMD EPYC).", "relaxation of the lowest candidates by B3LYP-D4 in C-PCM water, in PySCF, 5 runs (2 to 12 atoms): 12 to 105 s each on 4 vCPUs (AMD EPYC).", "vibrations by B3LYP-D4 in C-PCM water, in PySCF, 5 runs (2 to 12 atoms): 4 to 189 s each on 4 vCPUs (AMD EPYC).", "def2-TZVPD single points in PySCF, in four functionals in SMD water, and in ωB97M-V also in C-PCM and a vacuum, 10 runs (2 to 20 atoms): 5 to 481 s each on 4 vCPUs (AMD EPYC, Intel Xeon)."]}